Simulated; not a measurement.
{"series": "Si2H6* + Cl* → SiH3SiH2* + HCl* on CoSi₂(111)", "what_changes": "the layer that covers the face", "about": "These values are gathered from the members' own records, and the series may have further members that aren't given here. A pair of members is compared in the methods that have both. The methods disagree on it if two put it in opposite orders, each by more than any stated margin, and it's otherwise too close to tell if one is within that margin. Signs are counted likewise. A percentage is null where the mean size is within the margin. Agreement between methods doesn't show that they're right.", "quantities": [{"quantity": "the top above the reactants, in eV", "methods_and_checks": ["Plane-wave PAW DFT. rev-vdW-DF2 made the structures and vibrations, from starts that learned potentials proposed, and r²SCAN+rVV10, optB88-vdW and RPBE are single points on those structures. optB88-vdW is close kin to rev-vdW-DF2, so their agreement shows little. RPBE has no dispersion, so it binds large fragments too weakly, to the slab and to each other. A star marks what is adsorbed. Energies are electronic, with no zero-point energy unless they say so. PET-MAD ran with D3 dispersion. A covered cell keeps its whole layer, and no barrier to getting through that is counted. Against 15 barriers of small molecules on Ru, Rh, Ir and NiAl, derived from measurements (three are those of functionals that match molecular beams, one of them RPBE), the mean absolute error was 0.41 eV (46% of the mean size) in rev-vdW-DF2, 0.50 (55%) in r²SCAN+rVV10, 0.35 (39%) in optB88-vdW and 0.16 (18%) in RPBE. On average rev-vdW-DF2 put the 7 from the gas 0.56 eV (77%) too low, the 5 splittings on the surface 0.29 eV (31%) too low and the 3 recombinations 0.28 eV (22%) too high. In rev-vdW-DF2, 29 differences between them of over 0.2 eV (0.87 on average) were 58% off, and 86% had the right sign. So rev-vdW-DF2 missed our pass mark (0.2 eV and 25%, with differences under 50% off and 85% right in sign). RPBE met it. Trends between faces are barely tested. No measured case had a halogen, a precursor or a large ligand, or was on Mo or a silicide. That check is of clean faces. Among spectators only two values were checked, water's binding among O on Ru and CO's barrier to burning among O on Rh (with 0.44 of a layer, against the measured 0.5), and the mean absolute error was 0.18 eV (20% of the mean size) in rev-vdW-DF2, 0.33 (37%) in r²SCAN+rVV10, 0.18 (21%) in optB88-vdW and 0.27 (30%) in RPBE. These are too few for a pass."], "members": [{"member": "none", "r²SCAN+rVV10": 0.76, "optB88-vdW": 1.01, "RPBE": 0.98}, {"member": "Cl*, 10 in the cell, or 9.0 a nm²", "note": "Its own record lists doubts. ", "rev-vdW-DF2": 2.33, "r²SCAN+rVV10": 2.22, "optB88-vdW": 2.74, "RPBE": 3.54}]}]}